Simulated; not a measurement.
{"material": "Ga on diamond(111)", "family": "contacts to diamond", "design": {"semiconductor": "diamond", "face": "(111)", "contact": "Ga", "termination": null}, "name": "Ga on diamond(111)", "semiconductor": "diamond", "semiconductor_face": "(111)", "contact": "Ga", "contact_structure": "α-gallium", "contact_space_group": "Cmce", "spin": "none, so any magnetic order is left out", "terminating_element": null, "segregated_element": null, "method": "Periodic cells of alternating semiconductor and contact, each with two interfaces and its own orientation of the contact, which takes the strain. The learned potential PET-MAD chose each cell's endings and arrangement. Our DFT code then relaxed all but the semiconductor's middle in r²SCAN (PAW, 480 eV). A barrier joins r²SCAN's Fermi level to the bulk's HSE06 band edges through the electrostatic potential in that middle, with spin–orbit coupling in the valence edge. It and the interface energy are means of the cell's two interfaces. The interface energy is against the bulk semiconductor and the strained contact, whose strain energy is the learned potential's, at the chemical potentials given, which are in the middle of any range that is left free, and against the pure element for any added atoms. That with no reservoir has each cell at the potentials that favour it least, of those that the two crystals allow. A relaxation has settled once its forces are under 0.12 eV/Å and the next step promises under 0.03 eV, or once they are under 0.35 eV/Å and two steps have gained under 0.03 eV.", "check_against_measurements": {"summary": "This method failed its comparison with measurements on such contacts. Against published hole barriers of 38 contacts on bare or terminated diamond, it was 0.62 eV off (root mean square), and 0.31 eV too high on average. The difference between two contacts or terminations was 0.66 eV off, which ties with the 0.67 eV of predicting none. Compounds and interface energies are unchecked. That comparison came before terminated faces were made to keep their order, and a rerun of most of those cases was no better. The calculated gap is 5.30 eV, against a measured 5.47 (as quoted by Baumann and Nemanich, Journal of Applied Physics 83, 2072, 1998). So these values are this method's, and aren't known to be a real contact's.", "properties": {}}, "notes": ["every interface is clean and at 0 K; the search lets the outer 3 to 4 Å of each crystal mix, which for a reactive metal can take up most or all of the contact, as that may be only 11 Å thick", "the search is short and can miss the lowest arrangement, and the barriers have no image lowering or band bending", "the k-mesh is shifted to leave out the zone's centre, so states at a band's very edge aren't sampled; a negative barrier means that the Fermi level lies in the band, and its size is rough", "VASP supplied the band edges' small steps from the k-mesh to the true extrema, and the spin–orbit shift"], "caution": "Some of these results are doubtful; see the notes after them.", "electron_barrier_eV": 4.34, "hole_barrier_eV": 0.95, "hse06_band_gap_eV": 5.3, "interface_energy_J_per_m2": 3.33, "interface_energy_with_no_reservoir_J_per_m2": 3.33, "values_are": "means over the cells", "cells_without_a_result": 0, "barrier_standard_error_eV": 0.07, "barrier_standard_error_is": "from the 0.14 eV by which such a contact's cells usually scatter", "chemical_potentials_against_the_elements_eV": {"C": 0.0, "Ga": 0.0}, "cells": [{"contact_face": "(021)", "contact_strains_percent": [6.6, -2.4], "area_angstrom2": 27.4, "formula": "C100Ga22", "electron_barrier_eV": 4.44, "hole_barrier_eV": 0.86, "interface_energy_J_per_m2": 3.17, "k_mesh": [6, 4, 1], "largest_force_eV_per_angstrom": 0.143, "relaxation_settled": true, "thickest_mixed_layer_angstrom": 0.0, "contact_atoms": 22, "contact_atoms_over_3.6_angstrom_from_the_semiconductors": 12, "structure_from_the_learned_potential": {"lattice_angstrom": [[0.0, 4.361, 0.0], [-6.294, -2.18, 0.0], [-0.813, 0.002, 35.127]], "species": ["Ga", "Ga", "Ga", "Ga", "Ga", "Ga", "Ga", "C", "C", "C", "C", "C", "C", "C", "C", "C", "C", "C", "C", "C", "C", "C", "C", "C", "C", "C", "C", "C", "C", "C", "C", "C", "C", "C", "C", "C", "C", "C", "C", "C", "C", "C", "C", "C", "C", "C", "C", "C", "C", "C", "C", "C", "C", "C", "C", "C", "C", "C", "C", "C", "C", "C", "C", "C", "C", "C", "C", "C", "C", "C", "C", "C", "C", "C", "C", "C", "C", "C", "C", "C", "C", "C", "C", "C", "C", "C", "C", "C", "C", "C", "C", "C", "C", "C", "C", "C", "C", "C", "C", "C", "C", "C", "C", "C", "C", "C", "C", "Ga", "Ga", "Ga", "Ga", "Ga", "Ga", "Ga", "Ga", "Ga", "Ga", "Ga", "Ga", "Ga", "Ga", "Ga"], "cartesian_positions_angstrom": [[-5.157, -1.594, -14.99], [-1.684, 0.335, -15.201], [-6.317, 2.159, -12.58], [-1.268, 2.178, -12.557], [-5.051, 0.007, -12.63], [-2.536, -0.002, -12.733], [-3.767, 2.174, -12.595], [-3.785, 2.191, -10.528], [-2.521, 0.008, -10.527], [-1.26, 2.184, -10.519], [-6.293, 2.185, -10.51], [-5.037, 0.0, -10.523], [-1.264, 0.73, -10.046], [-2.516, 2.912, -10.05], [-6.295, 0.727, -10.036], [-3.78, 0.732, -10.059], [-5.04, -1.448, -10.04], [-1.257, 0.723, -8.466], [-2.516, 2.906, -8.47], [-6.291, 0.724, -8.461], [-3.771, 0.722, -8.471], [-5.029, -1.456, -8.469], [-1.259, 3.631, -7.961], [-2.515, 1.452, -7.965], [-3.773, -0.733, -7.963], [-5.029, 1.453, -7.953], [-6.291, -0.734, -7.959], [-1.254, 3.634, -6.418], [-2.515, 1.45, -6.42], [-6.294, -0.731, -6.415], [-5.033, 1.451, -6.411], [-3.773, -0.732, -6.423], [-5.032, -0.004, -5.908], [-6.29, 2.178, -5.905], [-1.257, 2.18, -5.905], [-2.515, -0.007, -5.905], [-3.774, 2.176, -5.903], [-5.034, -0.003, -4.368], [-2.517, -0.005, -4.364], [-1.255, 2.177, -4.365], [-6.291, 2.177, -4.365], [-3.773, 2.178, -4.363], [-5.032, -1.455, -3.854], [-2.514, 2.902, -3.851], [-3.775, 0.725, -3.85], [0.002, 2.905, -3.852], [-1.257, 0.723, -3.854], [-5.036, -1.454, -2.313], [-2.518, 2.907, -2.313], [-3.777, 0.727, -2.313], [0.0, 2.907, -2.313], [-1.259, 0.727, -2.313], [-3.777, -0.727, -1.799], [-1.259, 3.634, -1.799], [-2.518, 1.454, -1.799], [-5.036, 1.454, -1.799], [0.0, 1.454, -1.799], [-3.777, -0.727, -0.257], [-1.259, 3.634, -0.257], [-2.518, 1.454, -0.257], [-5.036, 1.454, -0.257], [0.0, 1.454, -0.257], [-2.518, 0.0, 0.257], [0.0, 4.361, 0.257], [-1.259, 2.18, 0.257], [-3.777, 2.18, 0.257], [-5.036, 0.0, 0.257], [-2.518, 0.0, 1.799], [0.0, 4.361, 1.799], [-1.259, 2.18, 1.799], [-3.777, 2.18, 1.799], [-5.036, 0.0, 1.799], [-1.259, 0.727, 2.313], [-5.036, -1.454, 2.313], [0.0, 2.907, 2.313], [-2.518, 2.907, 2.313], [-3.777, 0.727, 2.313], [-1.258, 0.727, 3.851], [-5.041, -1.453, 3.85], [-0.001, 2.912, 3.851], [-2.524, 2.905, 3.851], [-3.785, 0.729, 3.853], [-1.264, 3.632, 4.363], [-0.003, 1.46, 4.367], [-5.04, 1.457, 4.37], [-2.519, 1.453, 4.359], [-3.779, -0.728, 4.363], [-6.298, -0.728, 5.912], [-2.519, 1.45, 5.902], [-5.036, 1.451, 5.914], [-1.259, 3.631, 5.911], [-3.774, -0.727, 5.908], [-3.776, 2.179, 6.42], [-1.264, 2.176, 6.416], [-6.296, 2.182, 6.415], [-5.037, -0.006, 6.415], [-2.516, 0.001, 6.419], [-3.778, 2.183, 7.991], [-2.517, 0.003, 7.99], [-1.263, 2.179, 7.993], [-0.004, -0.007, 8.001], [-5.033, -0.008, 7.985], [-3.781, 0.724, 8.456], [-2.518, 2.912, 8.461], [-5.041, -1.455, 8.471], [-1.262, 0.724, 8.471], [-6.288, 0.715, 8.476], [-0.028, 2.91, 10.551], [-1.254, 0.724, 10.659], [-2.523, 2.902, 10.51], [-3.773, 0.739, 10.533], [-5.039, -1.468, 10.586], [-2.203, 0.309, 13.118], [-5.056, 0.081, 12.947], [-3.82, 2.346, 13.852], [-0.986, 2.553, 14.249], [-1.267, 0.353, 15.878], [-4.732, 2.487, 16.23], [0.026, 2.507, 16.821], [-3.447, 0.275, 17.199], [-3.772, 2.437, 18.819], [-0.921, 2.665, 19.179]]}, "structure_relaxed_in_r2scan": {"lattice_angstrom": [[0.0, 4.361, 0.0], [-6.294, -2.18, 0.0], [-0.376, -0.45, 35.443]], "species": ["Ga", "Ga", "Ga", "Ga", "Ga", "Ga", "Ga", "C", "C", "C", "C", "C", "C", "C", "C", "C", "C", "C", "C", "C", "C", "C", "C", "C", "C", "C", "C", "C", "C", "C", "C", "C", "C", "C", "C", "C", "C", "C", "C", "C", "C", "C", "C", "C", "C", "C", "C", "C", "C", "C", "C", "C", "C", "C", "C", "C", "C", "C", "C", "C", "C", "C", "C", "C", "C", "C", "C", "C", "C", "C", "C", "C", "C", "C", "C", "C", "C", "C", "C", "C", "C", "C", "C", "C", "C", "C", "C", "C", "C", "C", "C", "C", "C", "C", "C", "C", "C", "C", "C", "C", "C", "C", "C", "C", "C", "C", "C", "Ga", "Ga", "Ga", "Ga", "Ga", "Ga", "Ga", "Ga", "Ga", "Ga", "Ga", "Ga", "Ga", "Ga", "Ga"], "cartesian_positions_angstrom": [[-5.485, -1.58, -15.218], [-1.975, 0.552, -15.48], [-6.278, 2.152, -12.624], [-1.238, 2.178, -12.556], [-5.017, -0.002, -12.59], [-2.511, -0.006, -12.75], [-3.752, 2.167, -12.556], [-3.775, 2.179, -10.505], [-2.511, 0.0, -10.531], [-1.256, 2.179, -10.508], [-6.285, 2.179, -10.512], [-5.032, -0.004, -10.51], [-1.254, 0.724, -10.057], [-2.515, 2.909, -10.046], [-6.291, 0.724, -10.04], [-3.769, 0.722, -10.048], [-5.031, -1.454, -10.041], [-1.256, 0.721, -8.477], [-2.514, 2.906, -8.477], [-6.29, 0.724, -8.472], [-3.771, 0.723, -8.478], [-5.031, -1.458, -8.472], [-1.257, 3.631, -7.97], [-2.514, 1.451, -7.972], [-3.771, -0.728, -7.969], [-5.031, 1.449, -7.967], [-6.291, -0.731, -7.969], [-1.257, 3.634, -6.423], [-2.515, 1.452, -6.425], [-6.294, -0.726, -6.422], [-5.035, 1.452, -6.422], [-3.776, -0.729, -6.424], [-5.033, -0.001, -5.911], [-6.294, 2.182, -5.911], [-1.258, 2.18, -5.91], [-2.517, -0.001, -5.91], [-3.775, 2.178, -5.912], [-5.036, 0.0, -4.369], [-2.518, -0.003, -4.367], [-1.257, 2.179, -4.367], [-6.293, 2.182, -4.368], [-3.775, 2.179, -4.369], [-5.033, -1.453, -3.855], [-2.517, 2.905, -3.854], [-3.776, 0.726, -3.855], [0.001, 2.909, -3.854], [-1.259, 0.726, -3.854], [-5.036, -1.454, -2.313], [-2.518, 2.907, -2.313], [-3.777, 0.727, -2.313], [0.0, 2.907, -2.313], [-1.259, 0.727, -2.313], [-3.777, -0.727, -1.799], [-1.259, 3.634, -1.799], [-2.518, 1.454, -1.799], [-5.036, 1.454, -1.799], [0.0, 1.454, -1.799], [-3.777, -0.727, -0.257], [-1.259, 3.634, -0.257], [-2.518, 1.454, -0.257], [-5.036, 1.454, -0.257], [0.0, 1.454, -0.257], [-2.518, 0.0, 0.257], [0.0, 4.361, 0.257], [-1.259, 2.18, 0.257], [-3.777, 2.18, 0.257], [-5.036, 0.0, 0.257], [-2.518, 0.0, 1.799], [0.0, 4.361, 1.799], [-1.259, 2.18, 1.799], [-3.777, 2.18, 1.799], [-5.036, 0.0, 1.799], [-1.259, 0.727, 2.313], [-5.036, -1.454, 2.313], [0.0, 2.907, 2.313], [-2.518, 2.907, 2.313], [-3.777, 0.727, 2.313], [-1.258, 0.729, 3.855], [-5.034, -1.454, 3.854], [0.001, 2.908, 3.854], [-2.515, 2.909, 3.856], [-3.775, 0.725, 3.856], [-1.257, 3.636, 4.368], [0.002, 1.454, 4.366], [-5.035, 1.454, 4.367], [-2.517, 1.456, 4.368], [-3.776, -0.728, 4.368], [-6.296, -0.725, 5.911], [-2.521, 1.456, 5.914], [-5.037, 1.459, 5.912], [-1.26, 3.636, 5.916], [-3.779, -0.723, 5.914], [-3.78, 2.185, 6.418], [-1.26, 2.18, 6.419], [-6.298, 2.185, 6.42], [-5.038, 0.006, 6.416], [-2.518, 0.004, 6.418], [-3.782, 2.185, 7.982], [-2.522, 0.005, 7.994], [-1.263, 2.182, 7.989], [-0.007, 0.006, 7.993], [-5.042, 0.002, 7.983], [-3.787, 0.729, 8.447], [-2.521, 2.912, 8.451], [-5.041, -1.447, 8.453], [-1.266, 0.73, 8.471], [-6.296, 0.729, 8.455], [-0.024, 2.921, 10.526], [-1.269, 0.728, 10.683], [-2.536, 2.905, 10.492], [-3.785, 0.75, 10.536], [-5.04, -1.456, 10.545], [-2.104, 0.323, 13.327], [-4.902, 0.16, 13.108], [-3.818, 2.383, 13.994], [-0.898, 2.506, 14.315], [-1.152, 0.289, 16.011], [-4.624, 2.36, 16.391], [0.139, 2.41, 16.925], [-3.335, 0.129, 17.325], [-3.6, 2.308, 19.007], [-0.68, 2.313, 19.312]]}}, {"contact_face": "(001)", "contact_strains_percent": [-0.6, -2.4], "area_angstrom2": 32.9, "formula": "C120Ga23", "electron_barrier_eV": 4.24, "hole_barrier_eV": 1.06, "interface_energy_J_per_m2": 3.36, "rough_electron_barriers_at_the_semiconductors_upper_and_lower_faces_from_the_field_in_its_middle_eV": [4.36, 4.12], "k_mesh": [6, 4, 1], "largest_force_eV_per_angstrom": 0.14, "relaxation_settled": true, "thickest_mixed_layer_angstrom": 0.0, "contact_atoms": 23, "contact_atoms_over_3.6_angstrom_from_the_semiconductors": 14, "structure_from_the_learned_potential": {"lattice_angstrom": [[0.0, 4.361, 0.0], [-7.553, 0.0, 0.0], [3.358, -0.435, 34.185]], "species": ["Ga", "Ga", "Ga", "Ga", "Ga", "Ga", "Ga", "C", "C", "C", "C", "C", "C", "C", "C", "C", "C", "C", "C", "C", "C", "C", "C", "C", "C", "C", "C", "C", "C", "C", "C", "C", "C", "C", "C", "C", "C", "C", "C", "C", "C", "C", "C", "C", "C", "C", "C", "C", "C", "C", "C", "C", "C", "C", "C", "C", "C", "C", "C", "C", "C", "C", "C", "C", "C", "C", "C", "C", "C", "C", "C", "C", "C", "C", "C", "C", "C", "C", "C", "C", "C", "C", "C", "C", "C", "C", "C", "C", "C", "C", "C", "C", "C", "C", "C", "C", "C", "C", "C", "C", "C", "C", "C", "C", "C", "C", "C", "C", "C", "C", "C", "C", "C", "C", "C", "C", "C", "C", "C", "C", "C", "C", "C", "C", "C", "C", "C", "Ga", "Ga", "Ga", "Ga", "Ga", "Ga", "Ga", "Ga", "Ga", "Ga", "Ga", "Ga", "Ga", "Ga", "Ga", "Ga"], "cartesian_positions_angstrom": [[-2.344, 1.475, -13.055], [-6.576, 0.792, -12.048], [-4.886, 3.233, -11.912], [-1.293, 0.753, -10.69], [-7.404, 2.944, -10.584], [-2.715, 3.024, -10.628], [-4.998, 1.379, -10.049], [-7.531, 2.915, -8.513], [-2.533, 2.911, -8.512], [-1.256, 0.735, -8.521], [-6.257, 0.735, -8.436], [-3.806, 0.736, -8.44], [-5.036, 2.88, -8.415], [-1.256, 3.634, -8.049], [-7.539, 1.458, -8.033], [-2.522, 1.457, -8.037], [-6.28, 3.634, -8.018], [-3.787, 3.631, -8.026], [-5.035, 1.458, -7.87], [-1.264, 3.635, -6.444], [-0.0, 1.452, -6.429], [-2.521, 1.458, -6.433], [-3.774, 3.634, -6.42], [-6.29, 3.632, -6.419], [-5.035, 1.452, -6.356], [-2.519, 0.005, -5.925], [0.001, -0.003, -5.925], [-1.26, 2.181, -5.93], [-6.301, 2.183, -5.899], [-5.033, 4.353, -5.894], [-3.772, 2.186, -5.898], [-7.556, -0.002, -4.37], [-1.265, 2.185, -4.372], [-2.519, 0.004, -4.372], [-5.04, 4.356, -4.359], [-3.77, 2.183, -4.361], [-6.3, 2.18, -4.362], [-3.78, 0.727, -3.854], [-5.036, 2.906, -3.852], [-1.26, 0.729, -3.859], [-2.52, 2.914, -3.852], [-6.299, 0.727, -3.851], [-7.555, 2.903, -3.854], [-3.777, 0.727, -2.313], [-5.036, 2.907, -2.313], [-1.259, 0.727, -2.313], [-2.518, 2.907, -2.313], [-6.294, 0.727, -2.313], [-7.553, 2.907, -2.313], [-2.518, 1.454, -1.799], [-3.777, 3.634, -1.799], [0.0, 1.454, -1.799], [-1.259, 3.634, -1.799], [-5.036, 1.454, -1.799], [-6.294, 3.634, -1.799], [-2.518, 1.454, -0.257], [-3.777, 3.634, -0.257], [0.0, 1.454, -0.257], [-1.259, 3.634, -0.257], [-5.036, 1.454, -0.257], [-6.294, 3.634, -0.257], [-1.259, 2.18, 0.257], [-2.518, 4.361, 0.257], [-6.294, 2.18, 0.257], [0.0, 4.361, 0.257], [-3.777, 2.18, 0.257], [-5.036, 4.361, 0.257], [-1.259, 2.18, 1.799], [-2.518, 4.361, 1.799], [-6.294, 2.18, 1.799], [0.0, 4.361, 1.799], [-3.777, 2.18, 1.799], [-5.036, 4.361, 1.799], [0.0, 2.907, 2.313], [-1.259, 0.727, 2.313], [-5.036, 2.907, 2.313], [-6.294, 0.727, 2.313], [-2.518, 2.907, 2.313], [-3.777, 0.727, 2.313], [0.004, 2.91, 3.852], [-1.258, 0.729, 3.855], [-5.036, 2.906, 3.852], [-6.294, 0.73, 3.852], [-2.519, 2.907, 3.851], [-3.779, 0.722, 3.851], [-3.778, 3.632, 4.366], [-2.521, 1.454, 4.361], [-5.036, 1.453, 4.366], [-6.292, 3.637, 4.366], [-1.258, 3.633, 4.364], [-7.551, 1.455, 4.371], [-3.779, 3.634, 5.901], [-5.04, 1.452, 5.906], [-2.514, 1.455, 5.898], [-6.296, 3.637, 5.909], [-1.254, 3.632, 5.905], [-7.551, 1.456, 5.914], [-3.78, 2.18, 6.407], [-2.514, 4.362, 6.406], [-5.038, 4.359, 6.422], [-7.552, 4.362, 6.428], [-1.255, 2.18, 6.421], [-6.293, 2.185, 6.428], [-3.778, 2.184, 7.943], [-2.514, 0.005, 7.942], [-5.043, -0.001, 7.968], [-1.251, 2.178, 7.965], [-7.555, 4.358, 7.984], [-6.291, 2.176, 7.984], [-3.775, 0.728, 8.434], [-2.515, 2.909, 8.428], [-5.032, 2.909, 8.476], [-1.262, 0.728, 8.477], [-6.298, 0.723, 8.497], [0.005, 2.903, 8.495], [-3.775, 0.731, 9.986], [-2.521, 2.904, 9.967], [-5.019, 2.909, 10.084], [-6.288, 0.714, 10.098], [-1.271, 0.73, 10.086], [-0.01, 2.903, 10.107], [-3.748, 3.647, 10.464], [-2.542, 1.469, 10.474], [-5.012, 1.445, 10.51], [-1.292, 3.628, 10.517], [-0.008, 1.442, 10.572], [-6.284, 3.621, 10.571], [-4.169, 0.999, 12.344], [-2.389, 3.164, 12.244], [-0.003, 1.461, 12.652], [-6.135, 3.508, 12.79], [-0.535, -0.155, 14.549], [-4.445, 2.292, 14.627], [-5.513, 0.178, 15.386], [-1.895, 2.113, 14.637], [-7.858, 1.075, 16.907], [-4.068, 3.61, 17.568], [-6.616, 3.139, 17.373], [-2.811, 1.448, 17.346], [-0.523, -0.253, 19.275], [-4.053, 0.932, 19.816], [-5.566, -1.211, 19.804], [-1.6, 1.934, 19.88]]}, "structure_relaxed_in_r2scan": {"lattice_angstrom": [[0.0, 4.361, 0.0], [-7.553, 0.0, 0.0], [3.471, 0.226, 34.109]], "species": ["Ga", "Ga", "Ga", "Ga", "Ga", "Ga", "Ga", "C", "C", "C", "C", "C", "C", "C", "C", "C", "C", "C", "C", "C", "C", "C", "C", "C", "C", "C", "C", "C", "C", "C", "C", "C", "C", "C", "C", "C", "C", "C", "C", "C", "C", "C", "C", "C", "C", "C", "C", "C", "C", "C", "C", "C", "C", "C", "C", "C", "C", "C", "C", "C", "C", "C", "C", "C", "C", "C", "C", "C", "C", "C", "C", "C", "C", "C", "C", "C", "C", "C", "C", "C", "C", "C", "C", "C", "C", "C", "C", "C", "C", "C", "C", "C", "C", "C", "C", "C", "C", "C", "C", "C", "C", "C", "C", "C", "C", "C", "C", "C", "C", "C", "C", "C", "C", "C", "C", "C", "C", "C", "C", "C", "C", "C", "C", "C", "C", "C", "C", "Ga", "Ga", "Ga", "Ga", "Ga", "Ga", "Ga", "Ga", "Ga", "Ga", "Ga", "Ga", "Ga", "Ga", "Ga", "Ga"], "cartesian_positions_angstrom": [[-2.373, 1.507, -13.056], [-6.691, 0.75, -12.128], [-5.006, 2.984, -11.62], [-1.334, 0.717, -10.654], [-7.444, 2.89, -10.547], [-2.685, 2.952, -10.586], [-4.966, 0.805, -10.13], [-7.538, 2.909, -8.498], [-2.536, 2.903, -8.492], [-1.264, 0.726, -8.514], [-6.261, 0.728, -8.462], [-3.801, 0.73, -8.441], [-5.034, 2.898, -8.332], [-1.263, 3.632, -8.034], [-7.544, 1.45, -8.041], [-2.526, 1.451, -8.031], [-6.285, 3.637, -8.005], [-3.784, 3.632, -7.997], [-5.036, 1.464, -7.914], [-1.259, 3.636, -6.448], [-0.002, 1.45, -6.444], [-2.516, 1.454, -6.438], [-3.776, 3.633, -6.403], [-6.294, 3.63, -6.409], [-5.034, 1.458, -6.373], [-2.514, 0.002, -5.926], [-0.002, 0.001, -5.928], [-1.258, 2.181, -5.935], [-6.3, 2.178, -5.906], [-5.037, 4.357, -5.901], [-3.771, 2.182, -5.904], [-7.558, 0.0, -4.373], [-1.258, 2.183, -4.377], [-2.514, 0.001, -4.373], [-5.036, 4.358, -4.359], [-3.771, 2.18, -4.361], [-6.3, 2.179, -4.362], [-3.774, 0.725, -3.854], [-5.036, 2.904, -3.854], [-1.259, 0.73, -3.859], [-2.516, 2.909, -3.857], [-6.298, 0.724, -3.855], [-7.555, 2.908, -3.858], [-3.777, 0.727, -2.313], [-5.036, 2.907, -2.313], [-1.259, 0.727, -2.313], [-2.518, 2.907, -2.313], [-6.294, 0.727, -2.313], [-7.553, 2.907, -2.313], [-2.518, 1.454, -1.799], [-3.777, 3.634, -1.799], [0.0, 1.454, -1.799], [-1.259, 3.634, -1.799], [-5.036, 1.454, -1.799], [-6.294, 3.634, -1.799], [-2.518, 1.454, -0.257], [-3.777, 3.634, -0.257], [0.0, 1.454, -0.257], [-1.259, 3.634, -0.257], [-5.036, 1.454, -0.257], [-6.294, 3.634, -0.257], [-1.259, 2.18, 0.257], [-2.518, 4.361, 0.257], [-6.294, 2.18, 0.257], [0.0, 4.361, 0.257], [-3.777, 2.18, 0.257], [-5.036, 4.361, 0.257], [-1.259, 2.18, 1.799], [-2.518, 4.361, 1.799], [-6.294, 2.18, 1.799], [0.0, 4.361, 1.799], [-3.777, 2.18, 1.799], [-5.036, 4.361, 1.799], [0.0, 2.907, 2.313], [-1.259, 0.727, 2.313], [-5.036, 2.907, 2.313], [-6.294, 0.727, 2.313], [-2.518, 2.907, 2.313], [-3.777, 0.727, 2.313], [-0.001, 2.904, 3.855], [-1.257, 0.728, 3.853], [-5.036, 2.909, 3.855], [-6.291, 0.724, 3.854], [-2.516, 2.908, 3.854], [-3.778, 0.727, 3.853], [-3.776, 3.634, 4.367], [-2.518, 1.454, 4.366], [-5.036, 1.454, 4.368], [-6.296, 3.632, 4.37], [-1.256, 3.636, 4.368], [-7.548, 1.45, 4.369], [-3.777, 3.632, 5.909], [-5.04, 1.45, 5.911], [-2.517, 1.454, 5.904], [-6.294, 3.634, 5.916], [-1.259, 3.631, 5.91], [-7.548, 1.449, 5.912], [-3.782, 2.175, 6.416], [-2.518, 4.365, 6.415], [-5.034, 4.358, 6.428], [-7.553, 4.357, 6.428], [-1.251, 2.175, 6.418], [-6.294, 2.18, 6.429], [-3.78, 2.175, 7.958], [-2.518, 0.0, 7.953], [-5.036, -0.004, 7.982], [-1.252, 2.176, 7.96], [-7.553, 4.361, 7.981], [-6.296, 2.178, 7.986], [-3.774, 0.723, 8.477], [-2.517, 2.905, 8.424], [-5.033, 2.903, 8.486], [-1.263, 0.723, 8.478], [-6.292, 0.724, 8.493], [-0.0, 2.908, 8.488], [-3.768, 0.724, 10.075], [-2.518, 2.907, 9.937], [-5.028, 2.905, 10.085], [-6.297, 0.721, 10.079], [-1.276, 0.724, 10.071], [-0.011, 2.904, 10.083], [-3.748, 3.624, 10.489], [-2.524, 1.48, 10.496], [-5.027, 1.444, 10.533], [-1.29, 3.623, 10.49], [-0.017, 1.441, 10.542], [-6.295, 3.637, 10.548], [-4.961, 1.4, 12.597], [-2.547, 2.852, 12.132], [-0.136, 1.494, 12.587], [-6.292, 3.602, 12.703], [-0.11, 0.153, 14.83], [-3.916, 2.58, 14.517], [-4.94, 0.324, 15.208], [-1.386, 2.448, 14.651], [-7.844, 1.687, 16.992], [-3.884, 3.862, 17.734], [-6.49, 3.728, 17.253], [-2.896, 1.682, 16.893], [-0.438, 0.357, 19.25], [-3.891, 1.592, 19.62], [-5.485, -0.521, 19.821], [-1.467, 2.567, 19.961]]}}, {"contact_face": "(100)", "contact_strains_percent": [-0.6, -3.6], "area_angstrom2": 32.9, "formula": "C132Ga23", "electron_barrier_eV": 4.26, "hole_barrier_eV": 1.04, "interface_energy_J_per_m2": 3.35, "k_mesh": [6, 4, 1], "largest_force_eV_per_angstrom": 0.185, "relaxation_settled": true, "thickest_mixed_layer_angstrom": 0.0, "contact_atoms": 23, "contact_atoms_over_3.6_angstrom_from_the_semiconductors": 14, "structure_from_the_learned_potential": {"lattice_angstrom": [[0.0, 4.361, 0.0], [-7.553, 0.0, 0.0], [0.188, 1.392, 35.885]], "species": ["Ga", "Ga", "Ga", "Ga", "Ga", "Ga", "Ga", "C", "C", "C", "C", "C", "C", "C", "C", "C", "C", "C", "C", "C", "C", "C", "C", "C", "C", "C", "C", "C", "C", "C", "C", "C", "C", "C", "C", "C", "C", "C", "C", "C", "C", "C", "C", "C", "C", "C", "C", "C", "C", "C", "C", "C", "C", "C", "C", "C", "C", "C", "C", "C", "C", "C", "C", "C", "C", "C", "C", "C", "C", "C", "C", "C", "C", "C", "C", "C", "C", "C", "C", "C", "C", "C", "C", "C", "C", "C", "C", "C", "C", "C", "C", "C", "C", "C", "C", "C", "C", "C", "C", "C", "C", "C", "C", "C", "C", "C", "C", "C", "C", "C", "C", "C", "C", "C", "C", "C", "C", "C", "C", "C", "C", "C", "C", "C", "C", "C", "C", "C", "C", "C", "C", "C", "C", "C", "C", "C", "C", "C", "C", "Ga", "Ga", "Ga", "Ga", "Ga", "Ga", "Ga", "Ga", "Ga", "Ga", "Ga", "Ga", "Ga", "Ga", "Ga", "Ga"], "cartesian_positions_angstrom": [[-1.098, 0.811, -14.992], [-5.359, -0.005, -14.083], [-3.621, 2.466, -14.118], [-0.046, 0.021, -12.704], [-1.487, 2.311, -12.682], [-6.151, 2.194, -12.645], [-3.746, 0.675, -12.123], [-6.282, 2.183, -10.563], [-1.281, 2.176, -10.561], [-0.006, 4.359, -10.575], [-5.009, -0.002, -10.5], [-2.556, 4.357, -10.504], [-3.785, 2.14, -10.484], [-0.008, 2.904, -10.093], [-6.288, 0.723, -10.092], [-1.273, 0.721, -10.089], [-2.539, 2.892, -10.075], [-5.027, 2.898, -10.073], [-3.788, 0.714, -9.928], [-0.004, 2.904, -8.497], [-1.264, 0.722, -8.49], [-6.299, 0.72, -8.49], [-2.52, 2.901, -8.472], [-5.041, 2.899, -8.474], [-3.78, 0.716, -8.412], [-1.26, 3.63, -7.982], [-0.003, 1.45, -7.986], [-6.3, 3.628, -7.977], [-5.044, 1.452, -7.952], [-2.516, 1.449, -7.951], [-3.778, 3.617, -7.945], [-1.254, 3.633, -6.429], [-7.557, 1.45, -6.432], [-6.294, 3.63, -6.421], [-3.778, 3.62, -6.407], [-5.042, 1.449, -6.414], [-2.515, 1.443, -6.411], [0.001, 4.359, -5.919], [-2.516, 4.348, -5.91], [-5.041, 4.355, -5.906], [-1.26, 2.181, -5.915], [-6.301, 2.172, -5.91], [-3.778, 2.172, -5.9], [-1.258, 2.174, -4.37], [-7.554, 0.0, -4.373], [-5.041, -0.001, -4.367], [-2.519, 4.357, -4.366], [-3.78, 2.177, -4.362], [-6.298, 2.181, -4.367], [-3.78, 0.721, -3.851], [-5.041, 2.905, -3.852], [-1.259, 0.722, -3.854], [-2.515, 2.903, -3.858], [-6.302, 0.727, -3.855], [-7.555, 2.906, -3.86], [-3.777, 0.727, -2.313], [-5.036, 2.907, -2.313], [-1.259, 0.727, -2.313], [-2.518, 2.907, -2.313], [-6.294, 0.727, -2.313], [-7.553, 2.907, -2.313], [-2.518, 1.454, -1.799], [-3.777, 3.634, -1.799], [0.0, 1.454, -1.799], [-1.259, 3.634, -1.799], [-5.036, 1.454, -1.799], [-6.294, 3.634, -1.799], [-2.518, 1.454, -0.257], [-3.777, 3.634, -0.257], [0.0, 1.454, -0.257], [-1.259, 3.634, -0.257], [-5.036, 1.454, -0.257], [-6.294, 3.634, -0.257], [-1.259, 2.18, 0.257], [-2.518, 4.361, 0.257], [-6.294, 2.18, 0.257], [0.0, 4.361, 0.257], [-3.777, 2.18, 0.257], [-5.036, 4.361, 0.257], [-1.259, 2.18, 1.799], [-2.518, 4.361, 1.799], [-6.294, 2.18, 1.799], [0.0, 4.361, 1.799], [-3.777, 2.18, 1.799], [-5.036, 4.361, 1.799], [0.0, 2.907, 2.313], [-1.259, 0.727, 2.313], [-5.036, 2.907, 2.313], [-6.294, 0.727, 2.313], [-2.518, 2.907, 2.313], [-3.777, 0.727, 2.313], [-0.001, 2.904, 3.856], [-1.251, 0.731, 3.852], [-5.039, 2.903, 3.855], [-6.297, 0.721, 3.859], [-2.51, 2.904, 3.848], [-3.776, 0.726, 3.859], [-3.773, 3.628, 4.362], [-1.257, 3.638, 4.363], [-2.511, 1.454, 4.367], [-7.551, 1.456, 4.373], [-6.298, 3.628, 4.369], [-5.04, 1.45, 4.37], [-3.769, 3.635, 5.904], [-2.509, 1.452, 5.911], [-1.254, 3.626, 5.906], [-5.039, 1.451, 5.913], [-6.297, 3.628, 5.912], [-7.554, 1.448, 5.917], [-3.775, 2.184, 6.42], [-5.038, -0.009, 6.413], [-2.505, -0.004, 6.417], [-6.299, 2.176, 6.431], [-1.252, 2.178, 6.43], [-0.001, -0.006, 6.43], [-3.778, 2.18, 7.962], [-5.039, 4.348, 7.958], [-2.514, -0.001, 7.959], [-6.297, 2.174, 7.988], [-1.258, 2.177, 7.981], [0.004, 4.357, 7.984], [-3.78, 0.724, 8.429], [-2.521, 2.906, 8.474], [-5.035, 2.9, 8.483], [-1.254, 0.721, 8.481], [-6.292, 0.72, 8.49], [-0.0, 2.906, 8.497], [-3.777, 0.723, 9.944], [-2.538, 2.909, 10.068], [-1.277, 0.723, 10.078], [-5.026, 2.907, 10.087], [-6.286, 0.728, 10.093], [-7.561, 2.909, 10.09], [-3.778, 3.662, 10.502], [-2.55, 1.45, 10.493], [-5.001, 1.445, 10.525], [-1.285, 3.63, 10.545], [-0.01, 1.453, 10.557], [-6.287, 3.623, 10.566], [-3.756, 0.812, 12.139], [-1.488, 3.549, 12.631], [-6.227, 3.652, 12.637], [-0.086, 1.418, 12.689], [-2.918, 2.366, 14.415], [-4.532, 0.128, 14.487], [-6.087, 2.154, 14.732], [-0.919, 0.379, 15.065], [0.092, 2.936, 16.802], [-3.581, 4.053, 16.973], [-5.948, 5.037, 17.137], [-2.207, 1.876, 16.912], [-3.626, 2.729, 19.358], [0.15, 4.089, 19.268], [-2.236, 4.925, 19.314], [-6.031, 1.929, 19.47]]}, "structure_relaxed_in_r2scan": {"lattice_angstrom": [[0.0, 4.361, 0.0], [-7.553, 0.0, 0.0], [0.076, 1.361, 35.825]], "species": ["Ga", "Ga", "Ga", "Ga", "Ga", "Ga", "Ga", "C", "C", "C", "C", "C", "C", "C", "C", "C", "C", "C", "C", "C", "C", "C", "C", "C", "C", "C", "C", "C", "C", "C", "C", "C", "C", "C", "C", "C", "C", "C", "C", "C", "C", "C", "C", "C", "C", "C", "C", "C", "C", "C", "C", "C", "C", "C", "C", "C", "C", "C", "C", "C", "C", "C", "C", "C", "C", "C", "C", "C", "C", "C", "C", "C", "C", "C", "C", "C", "C", "C", "C", "C", "C", "C", "C", "C", "C", "C", "C", "C", "C", "C", "C", "C", "C", "C", "C", "C", "C", "C", "C", "C", "C", "C", "C", "C", "C", "C", "C", "C", "C", "C", "C", "C", "C", "C", "C", "C", "C", "C", "C", "C", "C", "C", "C", "C", "C", "C", "C", "C", "C", "C", "C", "C", "C", "C", "C", "C", "C", "C", "C", "Ga", "Ga", "Ga", "Ga", "Ga", "Ga", "Ga", "Ga", "Ga", "Ga", "Ga", "Ga", "Ga", "Ga", "Ga", "Ga"], "cartesian_positions_angstrom": [[-1.016, 0.892, -14.99], [-5.359, 0.024, -14.035], [-3.572, 2.52, -14.06], [-0.059, 0.005, -12.683], [-1.452, 2.285, -12.646], [-6.113, 2.189, -12.61], [-3.704, 0.621, -12.103], [-6.281, 2.183, -10.548], [-1.275, 2.181, -10.547], [-0.001, 4.361, -10.562], [-5.007, -0.001, -10.487], [-2.543, 4.361, -10.491], [-3.779, 2.145, -10.465], [-0.002, 2.906, -10.088], [-6.285, 0.725, -10.092], [-1.267, 0.724, -10.085], [-2.533, 2.899, -10.069], [-5.025, 2.903, -10.071], [-3.78, 0.719, -9.933], [-0.001, 2.906, -8.5], [-1.26, 0.722, -8.494], [-6.296, 0.72, -8.493], [-2.52, 2.9, -8.475], [-5.036, 2.9, -8.473], [-3.777, 0.719, -8.422], [-1.258, 3.63, -7.984], [-0.003, 1.451, -7.993], [-6.297, 3.629, -7.982], [-5.041, 1.449, -7.961], [-2.512, 1.449, -7.961], [-3.778, 3.623, -7.952], [-1.256, 3.632, -6.429], [-7.554, 1.451, -6.434], [-6.297, 3.631, -6.427], [-3.778, 3.628, -6.413], [-5.04, 1.451, -6.418], [-2.514, 1.45, -6.419], [-0.0, 4.36, -5.915], [-2.515, 4.356, -5.91], [-5.039, 4.357, -5.909], [-1.258, 2.179, -5.913], [-6.298, 2.177, -5.912], [-3.776, 2.178, -5.908], [-1.255, 2.182, -4.368], [-7.553, 0.004, -4.368], [-5.037, 0.001, -4.368], [-2.514, 4.363, -4.368], [-3.775, 2.175, -4.368], [-6.296, 2.182, -4.368], [-3.776, 0.723, -3.854], [-5.034, 2.907, -3.856], [-1.258, 0.729, -3.854], [-2.518, 2.909, -3.857], [-6.293, 0.729, -3.854], [-7.552, 2.911, -3.854], [-3.777, 0.727, -2.313], [-5.036, 2.907, -2.313], [-1.259, 0.727, -2.313], [-2.518, 2.907, -2.313], [-6.294, 0.727, -2.313], [-7.553, 2.907, -2.313], [-2.518, 1.454, -1.799], [-3.777, 3.634, -1.799], [0.0, 1.454, -1.799], [-1.259, 3.634, -1.799], [-5.036, 1.454, -1.799], [-6.294, 3.634, -1.799], [-2.518, 1.454, -0.257], [-3.777, 3.634, -0.257], [0.0, 1.454, -0.257], [-1.259, 3.634, -0.257], [-5.036, 1.454, -0.257], [-6.294, 3.634, -0.257], [-1.259, 2.18, 0.257], [-2.518, 4.361, 0.257], [-6.294, 2.18, 0.257], [0.0, 4.361, 0.257], [-3.777, 2.18, 0.257], [-5.036, 4.361, 0.257], [-1.259, 2.18, 1.799], [-2.518, 4.361, 1.799], [-6.294, 2.18, 1.799], [0.0, 4.361, 1.799], [-3.777, 2.18, 1.799], [-5.036, 4.361, 1.799], [0.0, 2.907, 2.313], [-1.259, 0.727, 2.313], [-5.036, 2.907, 2.313], [-6.294, 0.727, 2.313], [-2.518, 2.907, 2.313], [-3.777, 0.727, 2.313], [0.001, 2.908, 3.856], [-1.26, 0.727, 3.856], [-5.035, 2.91, 3.855], [-6.294, 0.73, 3.854], [-2.517, 2.908, 3.857], [-3.777, 0.73, 3.855], [-3.776, 3.638, 4.369], [-1.258, 3.634, 4.369], [-2.517, 1.455, 4.369], [-7.554, 1.453, 4.369], [-6.296, 3.637, 4.368], [-5.037, 1.457, 4.368], [-3.775, 3.637, 5.908], [-2.516, 1.453, 5.911], [-1.259, 3.628, 5.913], [-5.038, 1.453, 5.91], [-6.299, 3.632, 5.912], [-7.556, 1.454, 5.916], [-3.778, 2.186, 6.416], [-5.042, -0.002, 6.416], [-2.512, -0.002, 6.417], [-6.297, 2.178, 6.429], [-1.26, 2.177, 6.43], [-0.004, -0.001, 6.432], [-3.78, 2.182, 7.956], [-5.044, 4.354, 7.959], [-2.516, -0.004, 7.959], [-6.3, 2.176, 7.984], [-1.258, 2.176, 7.984], [-0.002, 4.357, 7.99], [-3.782, 0.726, 8.426], [-2.524, 2.904, 8.475], [-5.038, 2.903, 8.474], [-1.26, 0.721, 8.493], [-6.298, 0.723, 8.489], [-0.003, 2.903, 8.503], [-3.781, 0.727, 9.938], [-2.535, 2.91, 10.067], [-1.272, 0.726, 10.088], [-5.027, 2.908, 10.069], [-6.284, 0.724, 10.087], [-7.558, 2.902, 10.093], [-3.779, 3.663, 10.475], [-2.55, 1.448, 10.49], [-5.008, 1.448, 10.501], [-1.278, 3.632, 10.538], [-0.001, 1.447, 10.555], [-6.285, 3.626, 10.54], [-3.759, 0.813, 12.112], [-1.502, 3.5, 12.604], [-6.158, 3.705, 12.599], [-0.046, 1.447, 12.706], [-2.916, 2.459, 14.515], [-4.535, 0.171, 14.531], [-6.098, 2.208, 14.734], [-1.083, 0.396, 14.924], [0.048, 3.116, 16.704], [-3.554, 3.917, 16.977], [-5.858, 5.136, 17.031], [-2.067, 1.791, 16.929], [-3.615, 2.776, 19.395], [0.166, 4.032, 19.161], [-2.203, 4.95, 19.217], [-6.002, 1.854, 19.388]]}}, {"contact_face": "(111)", "contact_strains_percent": [6.0, -1.1], "area_angstrom2": 27.4, "formula": "C90Ga17", "electron_barrier_eV": 4.43, "hole_barrier_eV": 0.87, "interface_energy_J_per_m2": 3.44, "k_mesh": [6, 4, 1], "largest_force_eV_per_angstrom": 0.34, "relaxation_settled": true, "thickest_mixed_layer_angstrom": 0.0, "contact_atoms": 17, "contact_atoms_over_3.6_angstrom_from_the_semiconductors": 9, "structure_from_the_learned_potential": {"lattice_angstrom": [[0.0, 4.361, 0.0], [-6.294, -2.18, 0.0], [0.111, -1.592, 30.69]], "species": ["Ga", "Ga", "Ga", "Ga", "C", "C", "C", "C", "C", "C", "C", "C", "C", "C", "C", "C", "C", "C", "C", "C", "C", "C", "C", "C", "C", "C", "C", "C", "C", "C", "C", "C", "C", "C", "C", "C", "C", "C", "C", "C", "C", "C", "C", "C", "C", "C", "C", "C", "C", "C", "C", "C", "C", "C", "C", "C", "C", "C", "C", "C", "C", "C", "C", "C", "C", "C", "C", "C", "C", "C", "C", "C", "C", "C", "C", "C", "C", "C", "C", "C", "C", "C", "C", "C", "C", "C", "C", "C", "C", "C", "C", "C", "C", "C", "Ga", "Ga", "Ga", "Ga", "Ga", "Ga", "Ga", "Ga", "Ga", "Ga", "Ga", "Ga", "Ga"], "cartesian_positions_angstrom": [[-2.631, 2.803, -11.971], [-3.701, 0.733, -10.641], [-5.267, -1.448, -10.651], [-1.239, 3.63, -10.038], [-3.779, 0.724, -8.52], [-5.044, -1.448, -8.523], [-2.494, 2.91, -8.452], [-1.258, 0.696, -8.437], [-0.04, 2.919, -8.438], [-3.77, -0.733, -8.044], [-5.048, 1.454, -8.045], [-2.514, 1.448, -8.039], [-0.009, 1.454, -8.029], [-1.273, 3.63, -7.875], [-3.772, -0.722, -6.43], [-5.028, 1.458, -6.432], [-6.292, -0.729, -6.421], [-2.518, 1.45, -6.423], [-1.258, 3.634, -6.36], [-5.031, 0.001, -5.929], [-3.774, 2.185, -5.925], [-6.285, 2.183, -5.901], [-2.522, 0.004, -5.902], [-1.257, 2.172, -5.9], [-5.037, 0.002, -4.372], [-3.778, 2.183, -4.372], [-6.29, 2.183, -4.361], [-1.255, 2.179, -4.362], [-2.522, 0.005, -4.364], [-5.035, -1.452, -3.856], [-2.518, 2.908, -3.859], [-3.778, 0.728, -3.858], [0.003, 2.909, -3.852], [-1.26, 0.73, -3.853], [-5.036, -1.454, -2.313], [-2.518, 2.907, -2.313], [-3.777, 0.727, -2.313], [0.0, 2.907, -2.313], [-1.259, 0.727, -2.313], [-3.777, -0.727, -1.799], [-1.259, 3.634, -1.799], [-2.518, 1.454, -1.799], [-5.036, 1.454, -1.799], [0.0, 1.454, -1.799], [-3.777, -0.727, -0.257], [-1.259, 3.634, -0.257], [-2.518, 1.454, -0.257], [-5.036, 1.454, -0.257], [0.0, 1.454, -0.257], [-2.518, 0.0, 0.257], [0.0, 4.361, 0.257], [-1.259, 2.18, 0.257], [-3.777, 2.18, 0.257], [-5.036, 0.0, 0.257], [-2.518, 0.0, 1.799], [0.0, 4.361, 1.799], [-1.259, 2.18, 1.799], [-3.777, 2.18, 1.799], [-5.036, 0.0, 1.799], [-1.259, 0.727, 2.313], [-5.036, -1.454, 2.313], [0.0, 2.907, 2.313], [-2.518, 2.907, 2.313], [-3.777, 0.727, 2.313], [-1.257, 0.721, 3.859], [-5.039, -1.464, 3.857], [0.0, 2.898, 3.854], [-2.519, 2.903, 3.85], [-3.779, 0.723, 3.856], [-2.519, 1.456, 4.364], [-1.253, 3.624, 4.361], [-3.782, -0.735, 4.363], [-5.038, 1.443, 4.374], [0.001, 1.448, 4.377], [-2.516, 1.451, 5.903], [-1.253, 3.622, 5.9], [-3.786, -0.735, 5.904], [-0.004, 1.443, 5.931], [-5.038, 1.438, 5.93], [-2.517, -0.01, 6.356], [-1.26, 2.176, 6.423], [-3.778, 2.175, 6.425], [-5.04, -0.016, 6.437], [-6.294, 2.167, 6.434], [-2.521, -0.007, 7.869], [-3.767, 2.174, 8.036], [-1.269, 2.178, 8.031], [-5.031, -0.01, 8.042], [-0.009, 4.354, 8.047], [-2.517, 2.934, 8.44], [-3.747, 0.708, 8.43], [-1.298, 0.712, 8.428], [-6.3, 0.714, 8.518], [-5.028, -1.466, 8.521], [-2.572, 0.008, 10.043], [-0.205, 2.907, 10.626], [-4.939, -1.501, 10.653], [-1.032, 0.823, 11.902], [-4.001, 0.622, 12.125], [-3.954, 2.705, 13.656], [-0.058, 1.503, 14.247], [-1.57, -0.737, 14.019], [-2.68, 1.152, 15.646], [-5.089, -1.835, 16.266], [-0.333, 2.714, 16.594], [-2.799, -0.968, 17.223], [-5.933, -0.943, 18.682]]}, "structure_relaxed_in_r2scan": {"lattice_angstrom": [[0.0, 4.361, 0.0], [-6.294, -2.18, 0.0], [0.291, -1.896, 31.08]], "species": ["Ga", "Ga", "Ga", "Ga", "C", "C", "C", "C", "C", "C", "C", "C", "C", "C", "C", "C", "C", "C", "C", "C", "C", "C", "C", "C", "C", "C", "C", "C", "C", "C", "C", "C", "C", "C", "C", "C", "C", "C", "C", "C", "C", "C", "C", "C", "C", "C", "C", "C", "C", "C", "C", "C", "C", "C", "C", "C", "C", "C", "C", "C", "C", "C", "C", "C", "C", "C", "C", "C", "C", "C", "C", "C", "C", "C", "C", "C", "C", "C", "C", "C", "C", "C", "C", "C", "C", "C", "C", "C", "C", "C", "C", "C", "C", "C", "Ga", "Ga", "Ga", "Ga", "Ga", "Ga", "Ga", "Ga", "Ga", "Ga", "Ga", "Ga", "Ga"], "cartesian_positions_angstrom": [[-2.734, 2.911, -12.098], [-3.678, 0.749, -10.603], [-5.245, -1.464, -10.612], [-1.268, 3.593, -10.039], [-3.767, 0.728, -8.498], [-5.034, -1.454, -8.514], [-2.48, 2.917, -8.446], [-1.256, 0.7, -8.434], [-0.023, 2.913, -8.437], [-3.764, -0.732, -8.037], [-5.038, 1.453, -8.027], [-2.506, 1.454, -8.032], [-0.003, 1.448, -8.03], [-1.25, 3.636, -7.876], [-3.784, -0.725, -6.436], [-5.028, 1.456, -6.434], [-6.288, -0.73, -6.425], [-2.522, 1.45, -6.424], [-1.257, 3.636, -6.364], [-5.036, 0.004, -5.928], [-3.777, 2.183, -5.923], [-6.283, 2.181, -5.906], [-2.527, 0.0, -5.904], [-1.256, 2.172, -5.908], [-5.035, -0.001, -4.376], [-3.778, 2.18, -4.369], [-6.284, 2.184, -4.363], [-1.262, 2.174, -4.363], [-2.53, -0.0, -4.361], [-5.031, -1.449, -3.854], [-2.522, 2.905, -3.854], [-3.784, 0.728, -3.855], [0.003, 2.906, -3.859], [-1.26, 0.722, -3.856], [-5.036, -1.454, -2.313], [-2.518, 2.907, -2.313], [-3.777, 0.727, -2.313], [0.0, 2.907, -2.313], [-1.259, 0.727, -2.313], [-3.777, -0.727, -1.799], [-1.259, 3.634, -1.799], [-2.518, 1.454, -1.799], [-5.036, 1.454, -1.799], [0.0, 1.454, -1.799], [-3.777, -0.727, -0.257], [-1.259, 3.634, -0.257], [-2.518, 1.454, -0.257], [-5.036, 1.454, -0.257], [0.0, 1.454, -0.257], [-2.518, 0.0, 0.257], [0.0, 4.361, 0.257], [-1.259, 2.18, 0.257], [-3.777, 2.18, 0.257], [-5.036, 0.0, 0.257], [-2.518, 0.0, 1.799], [0.0, 4.361, 1.799], [-1.259, 2.18, 1.799], [-3.777, 2.18, 1.799], [-5.036, 0.0, 1.799], [-1.259, 0.727, 2.313], [-5.036, -1.454, 2.313], [0.0, 2.907, 2.313], [-2.518, 2.907, 2.313], [-3.777, 0.727, 2.313], [-1.254, 0.732, 3.858], [-5.037, -1.454, 3.856], [0.011, 2.911, 3.859], [-2.515, 2.91, 3.853], [-3.776, 0.73, 3.855], [-2.516, 1.462, 4.366], [-1.249, 3.635, 4.363], [-3.78, -0.726, 4.366], [-5.027, 1.457, 4.38], [0.005, 1.458, 4.376], [-2.513, 1.467, 5.91], [-1.241, 3.639, 5.908], [-3.781, -0.725, 5.91], [0.005, 1.458, 5.93], [-5.034, 1.451, 5.932], [-2.51, 0.004, 6.371], [-1.249, 2.188, 6.428], [-3.779, 2.184, 6.43], [-5.036, 0.001, 6.443], [-6.282, 2.188, 6.44], [-2.504, 0.012, 7.886], [-3.764, 2.198, 8.026], [-1.264, 2.193, 8.039], [-5.026, 0.008, 8.035], [0.0, 4.368, 8.036], [-2.518, 2.946, 8.445], [-3.745, 0.731, 8.444], [-1.276, 0.729, 8.428], [-6.293, 0.735, 8.518], [-5.027, -1.447, 8.518], [-2.615, -0.006, 10.054], [-0.214, 2.978, 10.604], [-4.904, -1.489, 10.625], [-1.058, 0.976, 11.881], [-4.035, 0.525, 12.257], [-3.797, 2.608, 13.723], [0.145, 1.349, 14.442], [-1.323, -0.898, 13.911], [-2.46, 1.028, 15.769], [-4.786, -1.913, 16.527], [0.131, 2.524, 16.906], [-2.357, -1.116, 17.396], [-5.787, -1.324, 19.055]]}}], "notes_on_the_results": {"notes": ["in cell 2 the thin contact has sheared, changed its structure or lost its order, as most atoms in its middle have left its crystal's sites, and the interface energy includes what that gained"]}, "run_times": ["structure search with the learned potential PET-MAD, 6 runs (107 to 155 atoms): 665 to 1,048 s each on 16 vCPUs (AMD EPYC).", "r²SCAN relaxation in our DFT code, 4 runs (107 to 155 atoms): 140 to 333 s each on 16 vCPUs (AMD EPYC).", "r²SCAN single point in our DFT code (122 atoms): 106 s on 16 vCPUs (AMD EPYC).", "r²SCAN single point in our DFT code, 3 runs (107 to 155 atoms): 45 to 146 s each on 16 vCPUs (AMD EPYC, Intel Xeon)."]}